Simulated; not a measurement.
{"material": "amorphous Ge₂₆Se₄₃Te₃₁", "nominal_atomic_percent": {"Ge": 26.0, "Se": 43.0, "Te": 31.0}, "how_its_cells_were_made": "A learned potential (a NEP) cooled 6 melts of about 100 atoms (starting temperature 1200 K) at 0.7 K/ps, under 0.3 GPa, and another, PET-MAD, annealed them. VASP, in r²SCAN+rVV10 without spin, then relaxed each glass's atoms and volume at 0 K. The melts were cooled under a load, which was chosen to bring six trial glasses near their measured densities. So fast a quench leaves more disorder than a real glass has, and the composition may really crystallise or unmix.", "cell": "Number 6 of 6. One cell's values scatter about the glass's.", "atoms_in_the_cell": {"Ge": 26, "Se": 43, "Te": 31}, "structure": {"method": "A learned potential's quench, last relaxed in r²SCAN+rVV10 by our DFT code.", "cubic_cell_side_angstrom": 14.875, "positions_angstrom": {"Ge": [[12.35, 0.98, 14.09], [6.87, 9.71, 10.03], [10.34, 5.02, 5.12], [9.01, 3.07, 14.84], [3.31, 5.22, 10.01], [13.51, 4.42, 14.25], [6.08, 0.7, 7.02], [3.09, 8.72, 5.16], [4.75, 2.87, 8.68], [1.47, 12.66, 11.86], [9.7, 4.71, 8.67], [1.33, 9.2, 12.44], [7.92, 7.15, 0.17], [3.49, 14.77, 13.07], [9.62, 8.53, 9.4], [11.77, 11.38, 8.37], [0.99, 5.57, 12.63], [12.73, 5.95, 2.93], [4.57, 2.65, 0.23], [11.78, 7.79, 14.72], [12.35, 2.65, 6.96], [0.19, 11.45, 6.1], [14.23, 14.29, 3.8], [5.18, 9.26, 13.0], [11.71, 11.74, 4.74], [9.51, 0.92, 8.48]], "Se": [[9.62, 8.76, 14.68], [12.03, 14.08, 4.63], [3.05, 8.61, 13.92], [14.69, 2.28, 6.59], [14.27, 3.9, 12.03], [2.14, 10.23, 6.79], [10.22, 11.61, 6.6], [5.79, 0.88, 9.4], [10.52, 2.02, 13.02], [2.47, 3.11, 9.29], [14.02, 12.13, 8.14], [8.93, 9.9, 11.2], [5.83, 14.77, 13.35], [0.46, 5.84, 0.05], [12.51, 9.53, 13.25], [1.93, 10.65, 10.68], [5.01, 2.74, 6.35], [9.97, 5.26, 2.73], [0.24, 7.39, 11.29], [9.6, 6.35, 10.37], [1.06, 13.47, 5.25], [10.6, 10.71, 2.92], [5.63, 4.91, 9.54], [13.64, 10.34, 4.59], [12.92, 8.14, 1.87], [11.88, 9.01, 8.85], [5.6, 7.97, 11.08], [2.53, 1.8, 14.21], [3.3, 5.26, 12.38], [2.63, 14.44, 10.83], [12.04, 4.62, 8.26], [4.64, 13.76, 6.47], [7.73, 8.82, 7.96], [8.79, 2.82, 9.77], [11.33, 2.89, 4.82], [2.48, 12.79, 14.02], [11.43, 5.54, 14.04], [13.29, 2.57, 0.81], [5.69, 11.48, 12.64], [6.11, 8.66, 0.28], [13.99, 12.99, 11.95], [8.84, 13.87, 9.76], [11.85, 0.72, 8.22]], "Te": [[2.85, 14.27, 2.01], [7.92, 6.89, 2.84], [8.33, 11.93, 3.22], [6.65, 3.96, 2.67], [14.59, 13.55, 1.32], [14.16, 0.66, 12.17], [0.72, 5.87, 4.31], [2.24, 7.26, 8.77], [11.91, 13.62, 0.53], [6.26, 11.86, 6.96], [6.53, 2.55, 13.31], [14.71, 10.14, 14.3], [9.05, 0.92, 1.91], [1.56, 8.27, 3.08], [3.82, 10.44, 1.93], [14.7, 2.02, 4.07], [11.9, 7.16, 5.26], [4.31, 12.57, 3.69], [5.57, 11.9, 9.81], [7.57, 11.93, 0.66], [4.34, 4.95, 1.42], [7.56, 5.39, 13.23], [8.23, 5.19, 6.55], [11.12, 12.99, 10.39], [5.35, 9.35, 3.97], [5.67, 1.28, 2.27], [4.1, 6.87, 6.67], [14.34, 6.68, 6.58], [8.83, 14.27, 14.54], [8.48, 0.67, 6.1], [3.08, 1.64, 3.52]]}}, "density": {"method": "The volume that VASP's r²SCAN+rVV10 gave after the learned potential's quench.", "known_error": "It was about 4% under the measured density in 32 chalcogenide glasses and films.", "g_per_cm3": 4.66}, "thermal_conductivity": {"method": "Calculated by the harmonic theory of Allen and Feldman, in r²SCAN+rVV10 without spin, by our plane-wave PAW DFT code. That relaxed the cell's atoms again at its volume, to 0.003 eV/Å, and found its force constants by perturbation theory, at 300 eV and Γ. They were interpolated to 4×4×4 wavevectors, with the long-ranged forces of the Born charges. A mode's diffusivity sums its couplings to the others by the heat flux, and we gave that sum's delta function a Gaussian's standard deviation of 0.34 meV, which is four spacings of the lower half of the modes. The modes have Bose–Einstein statistics, and the structure is frozen at every temperature. Anharmonicity, the long free paths of sound waves, any electrons' heat and a film's interfaces are left out.", "known_error": "It usually reads low, and it failed its check on changes. For about 35 chalcogenide glasses and films at room temperature, it gave a median of about 0.75 of the measured value, and 0.6 to 1.15 for eight in ten. Most bulk selenides read about 0.7, as did Ge₂Sb₂Te₅, the best-measured film, while one laboratory's films and two Te-rich glasses mostly read high. It followed the changes among bulk Ge–Ga–Se glasses, but among like tellurides it did worse than assuming none. Other temperatures are unchecked, and many such glasses soften or crystallise below 600 K.", "cautions": ["Some of these results are doubtful; see the notes after them."], "at_300_k_w_per_m_k": 0.144, "along_x_y_and_z_at_300_k_w_per_m_k": [0.16, 0.164, 0.107], "by_temperature_w_per_m_k": {"100 K": 0.133, "150 K": 0.139, "200 K": 0.142, "250 K": 0.143, "300 K": 0.144, "400 K": 0.144, "500 K": 0.145, "600 K": 0.145}, "notes_on_the_results": {"cautions": ["In this cell, some interpolated modes away from Γ are imaginary, and are left out."]}}, "dielectric_response": {"method": "Perturbation theory in r²SCAN+rVV10 by our DFT code, on one shifted k-point, with the ions' part from the harmonic modes at Γ. One soft mode can dominate that part in a cell.", "known_error": "These weren't checked against measurements, and defect levels in a quenched cell's gap can inflate them. In 99 chalcogenide cells the electronic constant was a median 6% above that of a method in VASP, and the static one 9%. In this cell, the program warned that the k-points may be too few for this response.", "electronic_dielectric_constant": 9.52, "static_dielectric_constant": 16.9, "mean_born_charges_e": {"Ge": 2.44, "Se": -1.4, "Te": -0.1}}, "run_times": ["r²SCAN+rVV10 relaxation, perturbation theory with a field and Allen–Feldman sums in our DFT code (100 atoms): 3,033 s on 16 vCPUs (AMD EPYC)."]}